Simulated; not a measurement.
{"reaction": "ZrMe4 → ZrMe3 + Me", "what": "Loss of Me from tetramethylzirconium as a radical, in the gas", "ligands": {"Me": "methyl"}, "about": "Each species is calculated as one uncharged molecule in vacuum, in its lowest form found, whatever its form in a real solid, liquid or vapour. Molecules are chosen to fill series, and some have never been made.", "series": ["Loss of Me from MMe4 as a radical, in the gas", "Loss of X from ZrX4 as a radical, in the gas", "Loss of Me from ZrMe3Z as a radical, in the gas", "Loss of Me from ZrMeZ3 as a radical, in the gas", "Loss of Me from ZrMeₙCp₄₋ₙ as a radical, in the gas", "Loss of Me from ZrMeₙ as a radical, in the gas"], "method": {"program": "The DFT code, in Gaussian basis sets, with all electrons and scalar relativity (X2C).", "structures": "Shapes, conformers and spins were searched with the learned potential OrbMol-v2. The lowest few of each spin were then relaxed in PBE0-D3(BJ), which also gave the harmonic vibrations. That used x2c-TZVPPall on C and H, and the energies' basis on other atoms.", "energies": "Single points on those structures, each with a search for lower electronic states, in x2c-TZVPPall (quadruple zeta from K on) with added diffuse functions, and with no counterpoise correction. Open shells are unrestricted, and so is a singlet where that lowers it. Each species has the spin that is lowest in ωB97M-V, which is the main method. ωB97M(2) is a double hybrid. Its second-order term can fail badly for a partly filled d shell, above all in the first row.", "CCSD(T)": "On restricted Hartree–Fock orbitals, in x2c-TZVPPall, plus MP2's change on going to x2c-QZVPPall with added diffuse functions. Hf to Hg instead have cc-pwCVTZ-PP and cc-pwCVQZ-PP, with core potentials. The valence is correlated, with any shells just under it, and the rest is frozen. It isn't extrapolated to a complete basis.", "thermal_terms": "An ideal gas at 1 bar, of rigid rotors with PBE0-D3(BJ)'s unscaled harmonic vibrations. The entropy of modes under about 100 cm⁻¹ is damped by Grimme's formula. Only one conformer counts, so entropies and free energies of floppy molecules are rough. All the methods share these terms, and the spin–orbit shift.", "charges_and_bond_orders": "Intrinsic charges and spin populations come from the DFT code's own form of intrinsic atomic orbitals, and bond orders are Wiberg–Mayer indices in similar orbitals.", "spin_orbit_coupling": "Its shift is that of self-consistent two-component PBE0, in a triple-zeta basis with spin–orbit core potentials on heavy atoms. A light degenerate radical has its first-order lowering instead, and a free F, Cl or Br atom has its hydride's shift plus that lowering (an atom's from the DFT code's built-in PBE atom)."}, "check_against_measurements": "This reaction counts as unchecked, as the check had too few cases like it. On 30 measured transition metals' bond enthalpies (nearly all to F, Cl or methyl, and none of them to Zr or Hf), ωB97M-V is off by a mean of 18 kJ/mol (4.8%), and passes the marks that were set beforehand.", "check_of_the_search": "Of 139 random reactions that were searched again, with 2.5 times the effort and other random starts, 0 of 263 species and 2 of 32 saddles came out over 4 kJ/mol lower. The largest fall in a barrier was 41 kJ/mol (13%). The reaction enthalpies moved by a mean of 0.1 kJ/mol (0.04%). That leaves out 1 whose repeat hadn't ended.", "products_less_reactants": {"enthalpy_at_298_K_kJ_per_mol": {"ωB97M-V": 316.1, "PBE0-D3(BJ)": 304.8, "r²SCAN-D4": 292.3, "ωB97M(2)": 313.2, "CCSD(T)": 312.8}, "agreement": "The 5 values agree on its sign. They span 24 kJ/mol, or 8% of ωB97M-V's.", "its_parts_kJ_per_mol": {"ωB97M-V electronic energy": 326.3, "spin–orbit shift": -0.1, "PBE0-D3(BJ) zero-point energy": -12.7, "heating to 298 K": 2.6}, "PBE0-D3(BJ)_entropy_at_298_K_J_per_mol_K": 156, "ωB97M-V_Gibbs_energy_at_1_bar_kJ_per_mol": {"298 K": 270, "500 K": 236, "700 K": 202}, "D3(BJ)_dispersion's_part_of_PBE0's_value_kJ_per_mol": 8.2}, "the_broken_bond_in_PBE0-D3(BJ)": {"ligand": "Me", "distances_Å": {"Zr–C": 2.215}, "bond_order": 0.9, "relaxed_force_constant_N_per_m": 182, "ligand's_intrinsic_charge_e": -0.38, "ligand's_Bader_charge_e": -0.56, "electronic_energy_to_part_the_unrelaxed_fragments_kJ_per_mol": 357, "their_relaxation_afterwards_kJ_per_mol": {"the rest": -5, "the ligand": -38}}, "ceilings_on_the_rate": {"method": "A rough ceiling, as no path was searched: the equilibrium constant, times the rate at which the two products would rejoin if every collision of hard spheres 5 Å across did so, and at most kT/h. A barrier to rejoining, a change of spin or the need to line up makes the real rate lower, perhaps by powers of ten. It's the forward rate alone, in the high-pressure limit, so a small molecule at a reactor's pressure can be far slower, and a surface far faster. The rates aren't checked against measurements, and an error of 10 kJ/mol changes one 8-fold at 300 °C. The methods share their entropies, whose error can be tenfold too, and isn't in the spread.", "200 °C": {"log10_of_the_rate_per_s": {"ωB97M-V": -16.5, "PBE0-D3(BJ)": -15.2, "r²SCAN-D4": -13.9, "ωB97M(2)": -16.2, "CCSD(T)": -16.1}, "spread_across_methods_in_powers_of_ten": 2.6, "in_ωB97M-V": {"set_by": "the products' parting", "ΔH_kJ_per_mol": 315, "log10_of_the_prefactor_of_exp(−ΔH/RT)_per_s": 18.3}}, "300 °C": {"log10_of_the_rate_per_s": {"ωB97M-V": -10.4, "PBE0-D3(BJ)": -9.3, "r²SCAN-D4": -8.2, "ωB97M(2)": -10.1, "CCSD(T)": -10.1}, "spread_across_methods_in_powers_of_ten": 2.2, "in_ωB97M-V": {"set_by": "the products' parting", "ΔH_kJ_per_mol": 314, "log10_of_the_prefactor_of_exp(−ΔH/RT)_per_s": 18.3}}, "400 °C": {"log10_of_the_rate_per_s": {"ωB97M-V": -6.1, "PBE0-D3(BJ)": -5.2, "r²SCAN-D4": -4.2, "ωB97M(2)": -5.8, "CCSD(T)": -5.8}, "spread_across_methods_in_powers_of_ten": 1.8, "in_ωB97M-V": {"set_by": "the products' parting", "ΔH_kJ_per_mol": 313, "log10_of_the_prefactor_of_exp(−ΔH/RT)_per_s": 18.3}}}, "species": [{"species": "ZrMe4", "name": "tetramethylzirconium", "formula": "C4H12Zr", "spin": "singlet", "starts_relaxed": {"by the learned potential": 16, "by DFT, until clearly higher": 1}, "in_PBE0-D3(BJ)": {"bonds_to_the_centre": [{"ligand": "Me", "count": 4, "distances_Å": {"Zr–C": 2.215}, "bond_order": 0.9, "relaxed_force_constant_N_per_m": 182, "ligand's_intrinsic_charge_e": -0.38}], "angles_degrees": {"C–Zr–C": [109, 110]}, "centre's_charge_e": {"intrinsic": 1.52, "Bader": 2.23}, "dipole_moment_D": 0.0, "highest_filled_level_eV": -7.39, "orbital_gap_eV": 6.67, "zero_point_energy_kJ_per_mol": 353.5, "entropy_at_298_K_J_per_mol_K": 427, "strongest_harmonic_infrared_bands_[cm⁻¹,km/mol]": [[437, 32], [543, 327], [1153, 90], [1418, 30], [3094, 78]], "atoms_Å": "Zr 0.000 0.000 0.000; C -0.042 -1.088 1.929; H -1.031 -1.522 2.122; H 0.687 -1.906 1.937; H 0.197 -0.423 2.767; C 1.461 -0.966 -1.355; H 2.272 -0.277 -1.620; H 0.986 -1.292 -2.288; H 1.915 -1.848 -0.888; C -2.013 -0.048 -0.923; H -2.736 -0.559 -0.276; H -2.389 0.966 -1.104; H -1.999 -0.573 -1.885; C 0.600 2.103 0.349; H -0.186 2.799 0.034; H 0.802 2.290 1.411; H 1.509 2.354 -0.210"}}, {"species": "ZrMe3", "name": "trimethylzirconium", "formula": "C3H9Zr", "spin": "doublet", "⟨S²⟩_in_ωB97M-V": 0.751, "starts_relaxed": {"by the learned potential": 16, "by DFT, until clearly higher": 1}, "in_PBE0-D3(BJ)": {"bonds_to_the_centre": [{"ligand": "Me", "count": 3, "distances_Å": {"Zr–C": 2.205}, "bond_order": 0.91, "relaxed_force_constant_N_per_m": 177, "ligand's_intrinsic_charge_e": -0.38}], "angles_degrees": {"C–Zr–C": [115]}, "centre's_charge_e": {"intrinsic": 1.16, "Bader": 1.72}, "centre's_intrinsic_spin_population": 1.03, "dipole_moment_D": 0.62, "highest_filled_level_eV": -4.73, "orbital_gap_eV": 3.38, "zero_point_energy_kJ_per_mol": 262.6, "entropy_at_298_K_J_per_mol_K": 388, "strongest_harmonic_infrared_bands_[cm⁻¹,km/mol]": [[449, 32], [518, 17], [542, 154], [1144, 77], [3107, 20]], "atoms_Å": "Zr 0.000 0.000 0.000; C -1.832 -0.740 0.977; H -1.732 -1.747 1.394; H -2.604 -0.783 0.191; H -2.206 -0.078 1.767; C 0.633 2.019 0.619; H 0.038 2.431 1.441; H 0.482 2.673 -0.256; H 1.690 2.082 0.897; C 1.629 -1.477 -0.163; H 1.421 -2.418 0.357; H 1.730 -1.708 -1.237; H 2.597 -1.101 0.184"}}, {"species": "Me", "name": "methyl radical", "formula": "CH3", "smiles": "[CH3]", "spin": "doublet", "⟨S²⟩_in_ωB97M-V": 0.753}], "run_times": ["search over shapes, conformers and spins, with the learned potential OrbMol-v2, 3 runs (4 to 17 atoms): 14 to 52 s each on 4 vCPUs (AMD EPYC).", "PBE0-D3(BJ) relaxations and vibrations, in the DFT code (17 atoms): 177 s on 8 vCPUs (AMD EPYC).", "single points in four functionals, with PBE0's charges and bond orders, in the DFT code (17 atoms): 110 s on 8 vCPUs (AMD EPYC).", "PBE0-D3(BJ) relaxations and vibrations, in the DFT code, 2 runs (4 to 13 atoms): 14 to 479 s each on 4 vCPUs (AMD EPYC, Intel Xeon).", "single points in four functionals, with PBE0's charges and bond orders, in the DFT code, 2 runs (4 to 13 atoms): 15 to 223 s each on 4 vCPUs (AMD EPYC).", "PBE0 single points without and with spin–orbit coupling, in the DFT code, 3 runs (4 to 17 atoms): 3 to 53 s each on 4 vCPUs (AMD EPYC).", "CCSD(T) in a triple-zeta basis, and MP2 in a quadruple-zeta one, in the DFT code, 2 runs (13 to 17 atoms): 145 to 242 s each on 16 vCPUs (AMD EPYC).", "CCSD(T) in a triple-zeta basis, and MP2 in a quadruple-zeta one, in the DFT code (4 atoms): 4 s on 4 vCPUs (AMD EPYC).", "PBE0-D3(BJ) single points of the two unrelaxed fragments, in the DFT code (13 atoms): 17 s on 4 vCPUs (AMD EPYC)."]}